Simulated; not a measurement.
{"formula": "Cs3LaNb2O8", "space_group": "P-3m1", "property": "electric field gradients and quadrupole couplings", "method": {"name": "r²SCAN", "program": "dft", "known_error": "In our tests on 74 crystals, 83 quadrupole couplings of various elements lay typically 10% from the measured ones, and within 25% four times in five, though small ones can be far off."}, "notes": ["The gradients are for atoms at rest. Vzz is the tensor's principal value of largest size. A coupling is the size of eQVzz/h, for the isotope's tabulated quadrupole moment Q (Stone, IAEA, INDC(NDS)-0833, 2021). A site's number counts its element's sites in the structure's order.", "The remaining notes are on the crystal's structure and ground state.", "In a wide-gap oxide of Ti, V, Nb, Ta, Mo or W, the gap in r²SCAN is typically 0 to 15% below the measured edge of absorption, by our tests."], "structure": {"cell": {"a": 6.462, "c": 8.382}, "sites": [["Cs", "1a", 0, 0, 0], ["Cs", "2d", "1/3", "2/3", 0.2964], ["La", "1b", 0, 0, 0.5], ["Nb", "2d", "1/3", "2/3", 0.7448], ["O", "2d", "1/3", "2/3", 0.9585], ["O", "6i", 0.1754, 0.8246, 0.6699]], "relaxed_in": "r²SCAN", "starting_structure": "a calculated one from the Alexandria database"}, "values": {"sites": {"Cs1": {"Vzz_1e21_V_per_m2": -4.16, "asymmetry": 0.0, "isotope": "133Cs", "quadrupole_coupling_size_MHz": 0.345, "highest_NQR_line_MHz": 0.074}, "Cs2": {"Vzz_1e21_V_per_m2": -0.43, "asymmetry": 0.0, "isotope": "133Cs", "quadrupole_coupling_size_MHz": 0.036, "highest_NQR_line_MHz": 0.008}, "La": {"Vzz_1e21_V_per_m2": -2.46, "asymmetry": 0.0, "isotope": "139La", "quadrupole_coupling_size_MHz": 12.3, "highest_NQR_line_MHz": 2.63}, "Nb": {"Vzz_1e21_V_per_m2": -1.05, "asymmetry": 0.0, "Vzz_axis": "along c (towards a neighbouring O)", "isotope": "93Nb", "quadrupole_coupling_size_MHz": 8.15, "highest_NQR_line_MHz": 1.36}, "O1": {"Vzz_1e21_V_per_m2": -1.31, "asymmetry": 0.0, "isotope": "17O", "quadrupole_coupling_size_MHz": 0.811, "highest_NQR_line_MHz": 0.243}, "O2": {"Vzz_1e21_V_per_m2": -0.66, "asymmetry": 0.26, "isotope": "17O", "quadrupole_coupling_size_MHz": 0.41, "highest_NQR_line_MHz": 0.121}}}, "ground_state": {"method": "r²SCAN", "program": "dft", "energy_above_hull_meV_per_atom": 6, "magnetic_order": "none"}, "notes_on_the_results": {"notes": ["By Löwdin's projections, Nb's d orbitals hold 3.24 electrons, and dxy + dx²−y² − (dxz + dyz)/2 − dz² is −0.12, with z along the axis of Vzz. These counts move charge from anions to cations, so they compare only between sites with like neighbours, and to about 0.03 electron. A positive imbalance makes Vzz more positive, but uneven p orbitals, which aren't counted, often outweigh it."]}, "run_times": {"this_property": ["r²SCAN single point with electric field gradients (14 atoms, 144 k-points): 20 s on 4 vCPUs (Intel Xeon).", "r²SCAN single point (14 atoms, 144 k-points): 27 s on 4 vCPUs (Intel Xeon).", "Together these used 3.1 vCPU-minutes."]}}